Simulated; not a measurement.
{"formula": "Mg5RhCu", "space_group": "Cmcm", "property": "Bader charges", "method": {"name": "r²SCAN, with Bader's analysis of the density", "program": "our DFT code", "known_error": "In our tests on over 100 crystals, our DFT code's and VASP's mean charges of an element differed by 0.01 e in the median, and by about 0.3 e at most, in perchlorates, where our DFT code's match a calculation with all the electrons."}, "notes": ["A Bader charge is not an oxidation state: in a salt it's usually smaller, and in an alloy it also counts how the atoms share the space.", "Our own script averages the atoms' charges, and gives any maximum of the density on a bond between two like atoms of a non-metal or metalloid to those atoms.", "Electrons between the atoms, as in an electride, count as an atom's unless the density has a maximum there."], "caution": "The crystal's structure or ground state is in some doubt; see the notes after the results.", "values": {"mean_charges_e": {"Mg": 1.42, "Rh": -4.74, "Cu": -2.35}, "mean_basin_volumes_Å3": {"Mg": 7.6, "Rh": 55.2, "Cu": 36.8}}, "structure": {"cell": {"a": 7.222, "b": 6.115, "c": 11.787}, "sites": [["Mg", "4c", 0, 0.0215, 0.25], ["Mg", "16h", 0.2132, 0.3247, 0.1103], ["Rh", "4a", 0, 0, 0], ["Cu", "4c", 0, 0.5867, 0.25]], "relaxed_in": "r²SCAN", "starting_structure": "a calculated one from the Alexandria database"}, "ground_state": {"method": "r²SCAN", "program": "our DFT code", "energy_above_hull_meV_per_atom": 128, "magnetic_order": "none"}, "notes_on_the_results": {"notes": ["The remaining notes are on the crystal's structure and ground state.", "Started from a learned potential's guess instead, DFT relaxes the crystal into another form, with space group P4/mmm and 18.89 Å³ per atom, which is 12 meV per atom lower, and which the energy above the hull doesn't count."]}, "run_times": {"this_property": ["Our DFT code, r²SCAN single point with Bader charges (14 atoms, 384 k-points): 39 s on 16 vCPUs (Intel Xeon)."]}}